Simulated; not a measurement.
{"formula": "C", "space_group": "Fd-3m", "property": "a dopant's or impurity's charge states, levels and formation energy", "of": {"defect": "Mo on C's site"}, "series": ["Guests on C's site in C (Fd-3m)", "Mo on C's site in different crystals"], "results": {"r²SCAN": {"method": {"name": "r²SCAN supercell at one k-point, searched from several starting structures in PBEsol, corrected for its size, and set against HSE06's band edges, with the energies of the states that are stable or nearly so from a larger supercell of 280 atoms", "program": "VASP 6.6.1 for the supercells and the alignment of the band edges, and our DFT code for the host's permittivities, gap in HSE06 and competing phases, with our own scripts for the search, the relaxations and the size correction", "known_error": "As it's run here, against 33 measured levels of 4d and 5d metals on a site (21 in Si or Ge), this method was 0.18 eV off on average, or 14% of the gap (35% at worst), and mostly too high, where guessing mid-gap is 26% off. Any that it didn't find in the gap (5) count as at its edge. That passed our mark. The tests of the method as it's run here weren't blind: the calculation, and our rules for which values count, were refined after results on those cases had been seen, though nothing was fitted to them. Formation energies were checked only for 8 interstitial 3d metals in Si, and were 0.43 eV (16%) from measured ones on average, and mostly too low.", "formation_energies": "They are VASP's, all lowered by 0.11 eV, which is our DFT code's difference from it on single points at a charge of 0, each with its own elements. That is because VASP's PAW files here are lighter."}, "values": {"host_band_gap_in_HSE06_eV": 5.3, "stable_charges": [2, 1, 0, -1], "transition_levels": [{"charges": "+2/+1", "above_valence_band_eV": 0.26, "below_conduction_band_eV": 5.04}, {"charges": "+1/0", "above_valence_band_eV": 0.88, "below_conduction_band_eV": 4.42}, {"charges": "0/-1", "above_valence_band_eV": 4.11, "below_conduction_band_eV": 1.19}], "formation_energy_with_fermi_level_at_valence_band_top_eV": {"+2": 11.56, "+1": 11.82, "0": 12.7, "-1": 16.8, "-2": 22.15}, "formation_energy_with_fermi_level_in_mid_gap_eV": 12.7, "growth_for_these_energies": {"favours_the_defect": "most", "chemical_potentials_from_elements_at_0_K_eV": {"Mo": -0.43, "C": 0.12}, "in_equilibrium_with": ["solid MoC from the Materials Project"]}, "unpaired_electrons": {"+2": 0, "+1": 1, "0": 2, "-1": 1}, "capture_of_a_carrier": {"charge_before": -1, "captures": "hole", "zero_phonon_line_eV": 4.11, "relaxation_energy_eV": 0.05, "mean_phonon_energy_meV": null, "huang_rhys_factor": null, "classical_barrier_to_nonradiative_capture_eV": null, "emission_peak_if_radiative_eV": 4.05, "emission_width_at_300_K_eV": 0.12}}, "bader_charges": {"method": "Bader's partition of r²SCAN's density in our DFT code, on VASP's structures and spins, in units of e. They are usually much smaller than formal charges.", "by_the_cell's_charge": {"+2": {"guest": 1.66, "atom_that_it_replaces": 0.0, "nearest_neighbours": [{"element": "C", "count": 7, "mean_charge": -0.26, "in_the_perfect_crystal": 0.0}]}, "+1": {"guest": 1.52, "atom_that_it_replaces": 0.0, "nearest_neighbours": [{"element": "C", "count": 4, "mean_charge": -0.32, "in_the_perfect_crystal": 0.0}]}, "0": {"guest": 1.31, "atom_that_it_replaces": 0.0, "nearest_neighbours": [{"element": "C", "count": 4, "mean_charge": -0.29, "in_the_perfect_crystal": 0.0}]}, "−1": {"guest": 1.05, "atom_that_it_replaces": 0.0, "nearest_neighbours": [{"element": "C", "count": 4, "mean_charge": -0.24, "in_the_perfect_crystal": 0.0}]}}}, "second_code": {"method": "Our DFT code repeated the stable states in r²SCAN as single points on VASP's structures and spins, with its own PAW files and its own energies of the elements. It then searched each for a lower electronic state, with the spin free and the atoms held. The structures, the band edges, any change in a larger supercell and any hydrogen-like estimate are taken from the first calculation, so those aren't checked.", "levels_above_valence_band": {"(+2/+1)": {"VASP_eV": 0.26, "dft_eV": 0.27, "difference_as_percent_of_the_gap": 0.2}, "(+1/0)": {"VASP_eV": 0.88, "dft_eV": 0.87, "difference_as_percent_of_the_gap": -0.1}, "(0/−1)": {"VASP_eV": 4.11, "dft_eV": 4.11, "difference_as_percent_of_the_gap": 0.2}}, "formation_energy_from_the_elements_in_mid_gap": {"VASP_eV": 12.26, "dft_eV": 12.15, "difference_as_percent": -0.9}, "search_by_charge": {"+2": "It found no state more than 0.05 eV lower.", "+1": "It found no state more than 0.05 eV lower.", "0": "It found no state more than 0.05 eV lower.", "−1": "It found no state more than 0.05 eV lower."}}, "g0w0": {"method": "Our DFT code ran G₀W₀ from r²SCAN, without spin–orbit coupling, on the host's own cell, with a k-mesh of 6×6×6, and on the defect's closed shells, with the supercell's 128 sites and one k-point. A closed shell's quasiparticle gives the level with the atoms held, and our own code corrects that for the cell's size, taking its charge as a point. VASP's energy of the relaxation that follows is added where an electron leaves, and subtracted where one arrives. A level that takes several electrons at once is the mean of its steps. These levels weren't converged in the cell's size or checked against measurements, and a d or f level can depend strongly on the functional from which G₀W₀ starts.", "host's_gap_eV": 5.78, "levels": {"(+2/+1)": {"r²SCAN's_level_as_percent_of_HSE06's_gap": 5, "G₀W₀'s_level_above_its_valence_band_eV": 0.34, "as_percent_of_its_gap": 6, "steps": [{"from_charge": 2, "to_charge": 1, "G₀W₀'s_level_with_the_atoms_held_eV": 1.03, "r²SCAN's_relaxation_energy_eV": 0.57, "change_in_a_larger_supercell_eV": -0.12}]}}}}, "HSE06": {"method": {"name": "HSE06 supercell at one k-point, with the atoms relaxed from where r²SCAN left them after a search in PBEsol, and corrected for its size, with r²SCAN's changes of energy in a larger supercell of 280 atoms", "program": "Our DFT code, after the semilocal runs in VASP 6.6.1, with our own scripts for the search, the relaxations and the size correction", "known_error": "As it's run here, against 33 measured levels of 4d and 5d metals on a site (21 in Si or Ge), this method was 0.12 eV off on average, or 10% of the gap (32% at worst), and mostly too high, where guessing mid-gap is 26% off. Any that it didn't find in the gap (6) count as at its edge. That passed our mark. The tests of the method as it's run here weren't blind: the calculation, and our rules for which values count, were refined after results on those cases had been seen, though nothing was fitted to them."}, "values": {"host_band_gap_eV": 5.3, "stable_charges": [2, 1, 0, -1], "transition_levels": [{"charges": "+2/+1", "above_valence_band_eV": 0.12, "below_conduction_band_eV": 5.18}, {"charges": "+1/0", "above_valence_band_eV": 0.76, "below_conduction_band_eV": 4.54}, {"charges": "0/-1", "above_valence_band_eV": 4.01, "below_conduction_band_eV": 1.29}], "capture_of_a_carrier": {"charge_before": -1, "captures": "hole", "zero_phonon_line_eV": 4.01, "relaxation_energy_eV": 0.04, "mean_phonon_energy_meV": null, "huang_rhys_factor": null, "classical_barrier_to_nonradiative_capture_eV": null, "emission_peak_if_radiative_eV": 3.97, "emission_width_at_300_K_eV": 0.11}}}, "DD-RSH-CAM": {"method": {"name": "DD-RSH-CAM supercell at one k-point, with the atoms relaxed from where r²SCAN left them after a search in PBEsol, and corrected for its size, with r²SCAN's changes of energy in a larger supercell of 280 atoms", "program": "Our DFT code, after the semilocal runs in VASP 6.6.1, with our own scripts for the search, the relaxations and the size correction", "known_error": "As it's run here, against 31 measured levels of 4d and 5d metals on a site (21 in Si or Ge), this method was 0.17 eV off on average, or 13% of the gap (32% at worst), and mostly too high, where guessing mid-gap is 25% off. Any that it didn't find in the gap (6) count as at its edge. That passed our mark. It gave no value for 2 more. The tests of the method as it's run here weren't blind: the calculation, and our rules for which values count, were refined after results on those cases had been seen, though nothing was fitted to them."}, "values": {"host_band_gap_eV": 5.56, "stable_charges": [2, 1, 0, -1], "transition_levels": [{"charges": "+2/+1", "above_valence_band_eV": 0.27, "below_conduction_band_eV": 5.28}, {"charges": "+1/0", "above_valence_band_eV": 0.86, "below_conduction_band_eV": 4.7}, {"charges": "0/-1", "above_valence_band_eV": 4.19, "below_conduction_band_eV": 1.37}], "capture_of_a_carrier": {"charge_before": -1, "captures": "hole", "zero_phonon_line_eV": 4.19, "relaxation_energy_eV": 0.04, "mean_phonon_energy_meV": null, "huang_rhys_factor": null, "classical_barrier_to_nonradiative_capture_eV": null, "emission_peak_if_radiative_eV": 4.15, "emission_width_at_300_K_eV": 0.11}}}}, "formation_energy_from_the_elements_in_mid_gap": {"about": "The guest comes from its element at 0 K, and any atom that it replaces returns to its own, so no compound limits their chemical potentials. The Fermi level is in the middle of HSE06's gap, and each method has its own lowest charge there. The elements have r²SCAN's structures and magnetic orders in each method, but for weak moments and moves worth under 0.05 eV, and any change that r²SCAN found in a larger supercell is added in each. Unless it's noted otherwise, the r²SCAN and rev-vdW-DF2 values are VASP's, shifted by our DFT code's difference from it on single points in r²SCAN. The HSE06 value comes from the same code and supercells as its levels, with no dispersion forces. The rev-vdW-DF2 value comes from single points in VASP on r²SCAN's structures and spins, at each charge within 0.5 eV of the lowest in r²SCAN. HSE06's and rev-vdW-DF2's formation energies haven't been checked against measurements. HSE06's value rests on elemental Mo, and a hybrid is poorly suited to a metal with partly filled d bands.", "r²SCAN": {"program": "VASP, shifted towards our DFT code", "charge": 0, "energy_eV": 12.15}, "HSE06": {"program": "our DFT code", "charge": 0, "energy_eV": 12.05, "by_charge_with_fermi_level_at_valence_band_top_eV": {"+2": 11.16, "+1": 11.29, "0": 12.05, "−1": 16.06}}, "rev-vdW-DF2": {"program": "VASP, shifted towards our DFT code", "charge": 0, "energy_eV": 12.43}, "agreement": {"on_the_sign": "they agree", "spread_eV": 0.38, "spread_as_percent_of_the_mean_size": 3}}, "explaining_quantities": {"about": "These are for the first supercell, and the charges that came out stable, except those whose energy is only an estimate. Each functional relaxes from the last one's structure, and stops once it's predicted to gain under 8 meV more (16 in r²SCAN, after its first step), so distances may be a few hundredths of an Å off its own minimum, or still the last one's. One k-point can split bonds that should be equal, by as much as 6% for a soft centre in a narrow gap, and so a splitting of that size doesn't show a real distortion. A guest's move off its site may be false too. Orbitals are Kohn–Sham ones at the supercell's one k-point, which misses the band edges, and count from that functional's own valence-band top with no correction for the cell's charge, so they aren't transition levels. The nearest atoms needn't all be bonded.", "host_band_edges_on_r²SCAN's_structure_with_the_mean_potentials_aligned": {"r²SCAN": {"valence_band_top_eV": 0.0, "conduction_band_bottom_eV": 4.33}, "HSE06": {"valence_band_top_eV": -0.6, "conduction_band_bottom_eV": 4.7}}, "host_static_permittivity_in_r²SCAN_principal_values": [5.8, 5.8, 5.8], "r²SCAN": {"moments_and_shares": "within VASP's atomic spheres", "nearest_atoms_of_the_replaced_atom_Å": {"C": [1.54, 1.54, 1.54, 1.54]}, "by_charge": {"+2": {"nearest_atoms_Å": {"C": [1.8, 1.8, 1.8, 2.11, 2.17, 2.17, 2.18]}, "guest_off_its_site_Å": 0.54, "largest_move_of_a_host_atom_Å": 0.35, "the_cell's_moment_μB": 0, "highest_filled_orbital": {"eV": -0.49, "percent_on_the_guest": 2}, "lowest_empty_orbital": {"eV": 1.11, "percent_on_the_guest": 73}}, "+1": {"nearest_atoms_Å": {"C": [1.82, 1.82, 1.87, 1.87]}, "largest_move_of_a_host_atom_Å": 0.35, "the_cell's_moment_μB": 1, "moment_on_the_guest_μB": 0.85, "highest_filled_orbital": {"eV": -0.02, "percent_on_the_guest": 79}, "lowest_empty_orbital": {"eV": 0.9, "percent_on_the_guest": 76}}, "0": {"no_atom_moved_in_this_functional": true, "nearest_atoms_Å": {"C": [1.85, 1.85, 1.86, 1.86]}, "guest_off_its_site_Å": 0.04, "largest_move_of_a_host_atom_Å": 0.33, "the_cell's_moment_μB": 2, "moment_on_the_guest_μB": 1.64, "highest_filled_orbital": {"eV": 1.06, "percent_on_the_guest": 81}, "lowest_empty_orbital": {"eV": 3.22, "percent_on_the_guest": 82}}, "-1": {"nearest_atoms_Å": {"C": [1.84, 1.84, 1.85, 1.85]}, "guest_off_its_site_Å": 0.0, "largest_move_of_a_host_atom_Å": 0.31, "the_cell's_moment_μB": 1, "moment_on_the_guest_μB": 0.82, "highest_filled_orbital": {"eV": 3.47, "percent_on_the_guest": 81}, "lowest_empty_orbital": {"eV": 4.0, "percent_on_the_guest": 80}}}}, "HSE06": {"moments_and_shares": "Hirshfeld's and Voronoi's, in our DFT code", "nearest_atoms_of_the_replaced_atom_Å": {"C": [1.54, 1.54, 1.54, 1.54]}, "by_charge": {"+2": {"nearest_atoms_Å": {"C": [1.8, 1.8, 1.81, 2.11, 2.16, 2.16, 2.17]}, "guest_off_its_site_Å": 0.55, "largest_move_of_a_host_atom_Å": 0.36, "the_cell's_moment_μB": 0, "highest_filled_orbital": {"eV": -0.51, "percent_on_the_guest": 1}, "lowest_empty_orbital": {"eV": 2.08, "percent_on_the_guest": 54}}, "+1": {"nearest_atoms_Å": {"C": [1.83, 1.83, 1.87, 1.87]}, "largest_move_of_a_host_atom_Å": 0.36, "the_cell's_moment_μB": 1, "moment_on_the_guest_μB": 0.73, "highest_filled_orbital": {"eV": -0.27, "percent_on_the_guest": 59}, "lowest_empty_orbital": {"eV": 1.93, "percent_on_the_guest": 56}}, "0": {"nearest_atoms_Å": {"C": [1.84, 1.84, 1.86, 1.86]}, "guest_off_its_site_Å": 0.04, "largest_move_of_a_host_atom_Å": 0.32, "the_cell's_moment_μB": 2, "moment_on_the_guest_μB": 1.4, "highest_filled_orbital": {"eV": 0.92, "percent_on_the_guest": 60}, "lowest_empty_orbital": {"eV": 4.22, "percent_on_the_guest": 53}}, "-1": {"nearest_atoms_Å": {"C": [1.85, 1.85, 1.85, 1.85]}, "guest_off_its_site_Å": 0.0, "largest_move_of_a_host_atom_Å": 0.31, "the_cell's_moment_μB": 1, "moment_on_the_guest_μB": 0.69, "highest_filled_orbital": {"eV": 3.46, "percent_on_the_guest": 56}, "lowest_empty_orbital": {"eV": 5.15, "percent_on_the_guest": 48}}}}, "DD-RSH-CAM": {"moments_and_shares": "Hirshfeld's and Voronoi's, in our DFT code", "nearest_atoms_of_the_replaced_atom_Å": {"C": [1.54, 1.54, 1.54, 1.54]}, "by_charge": {"+2": {"nearest_atoms_Å": {"C": [1.8, 1.8, 1.8, 2.11, 2.16, 2.16, 2.17]}, "guest_off_its_site_Å": 0.55, "largest_move_of_a_host_atom_Å": 0.35, "the_cell's_moment_μB": 0, "highest_filled_orbital": {"eV": -0.53, "percent_on_the_guest": 1}, "lowest_empty_orbital": {"eV": 2.51, "percent_on_the_guest": 53}}, "+1": {"nearest_atoms_Å": {"C": [1.83, 1.83, 1.87, 1.87]}, "largest_move_of_a_host_atom_Å": 0.35, "the_cell's_moment_μB": 1, "moment_on_the_guest_μB": 0.74, "highest_filled_orbital": {"eV": -0.42, "percent_on_the_guest": 58}, "lowest_empty_orbital": {"eV": 2.29, "percent_on_the_guest": 55}}, "0": {"nearest_atoms_Å": {"C": [1.84, 1.84, 1.86, 1.86]}, "guest_off_its_site_Å": 0.04, "largest_move_of_a_host_atom_Å": 0.32, "the_cell's_moment_μB": 2, "moment_on_the_guest_μB": 1.42, "highest_filled_orbital": {"eV": 0.72, "percent_on_the_guest": 59}, "lowest_empty_orbital": {"eV": 4.63, "percent_on_the_guest": 52}}, "-1": {"nearest_atoms_Å": {"C": [1.84, 1.84, 1.85, 1.85]}, "guest_off_its_site_Å": 0.0, "largest_move_of_a_host_atom_Å": 0.31, "the_cell's_moment_μB": 1, "moment_on_the_guest_μB": 0.7, "highest_filled_orbital": {"eV": 3.4, "percent_on_the_guest": 56}, "lowest_empty_orbital": {"eV": 5.48, "percent_on_the_guest": 46}}}}}, "structure": {"host": {"relaxed_in": "r²SCAN", "relaxed_by": "our DFT code", "origin_choice": 2, "cell": {"a": 3.56}, "sites": [["C", "8a", 0.125, 0.125, 0.125]], "starting_structure": "a measured one from the Crystallography Open Database"}, "defect_in_r²SCAN": {"supercell_vectors_Å": [[7.119, -7.119, 0.0], [7.119, 0.0, 7.119], [0.0, -7.119, 7.119]], "the_16_nearest_atoms_from_the_guest_by_charge_Å": {"+2": [["C", -0.71, 0.73, 1.48], ["C", -0.71, -1.48, -0.73], ["C", 1.5, 0.71, -0.71], ["C", 1.24, -1.21, 1.2], ["C", -1.51, 1.52, 0.33], ["C", -1.51, -0.33, -1.52], ["C", 0.34, 1.52, -1.52], ["C", -2.39, 0.58, -0.58], ["C", -0.57, 2.4, -0.58], ["C", -0.57, 0.58, -2.4], ["C", -1.51, -0.31, 2.16], ["C", -1.51, -2.16, 0.31], ["C", 0.32, 1.52, 2.15], ["C", 0.32, -2.16, -1.53], ["C", 2.17, 1.52, 0.31], ["C", 2.17, -0.31, -1.52]], "+1": [["C", -0.97, -1.09, -1.09], ["C", -0.97, 1.09, 1.09], ["C", 1.23, 0.99, -0.99], ["C", 1.23, -0.99, 0.99], ["C", -1.72, -1.83, -0.03], ["C", -1.72, 1.83, 0.03], ["C", -1.72, -0.03, -1.83], ["C", -1.72, 0.03, 1.83], ["C", 0.12, 1.78, -1.78], ["C", 0.12, -1.78, 1.78], ["C", 0.11, -1.82, -1.82], ["C", 0.11, 1.82, 1.82], ["C", 1.96, -1.81, 0.0], ["C", 1.96, 1.81, 0.0], ["C", 1.96, 0.0, -1.81], ["C", 1.97, 0.0, 1.81]], "0": [["C", -1.03, 1.08, 1.08], ["C", -1.03, -1.08, -1.08], ["C", 1.11, 1.06, -1.06], ["C", 1.11, -1.06, 1.06], ["C", -1.78, -1.83, -0.02], ["C", -1.78, 1.82, 0.02], ["C", -1.78, -0.02, -1.82], ["C", -1.78, 0.02, 1.82], ["C", 0.06, -1.82, 1.82], ["C", 0.06, 1.82, -1.82], ["C", 0.03, 1.82, 1.82], ["C", 0.03, -1.82, -1.82], ["C", 1.86, 1.82, -0.02], ["C", 1.86, 0.02, -1.82], ["C", 1.86, -0.02, 1.82], ["C", 1.86, -1.82, 0.02]], "-1": [["C", -1.06, -1.07, -1.06], ["C", -1.07, 1.07, 1.06], ["C", 1.06, -1.07, 1.07], ["C", 1.06, 1.07, -1.07], ["C", 1.81, -0.02, 1.82], ["C", 1.81, 0.03, -1.82], ["C", -1.82, -0.02, -1.81], ["C", -1.82, 0.02, 1.81], ["C", -0.03, -1.82, -1.82], ["C", -0.03, 1.83, 1.82], ["C", 1.82, -1.83, 0.03], ["C", 1.82, 1.83, -0.03], ["C", 0.03, -1.83, 1.82], ["C", -1.83, -1.83, -0.02], ["C", 0.03, 1.83, -1.82], ["C", -1.83, 1.83, 0.03]]}}}, "notes": {"on all the methods": ["Charges from +2 to −2 were calculated, in a supercell of 128 atoms whose images lie 10.1 Å apart. There, at one mean-value k-point, away from Γ, VASP relaxed 57 defect structures with PBEsol, and then, with r²SCAN, the best at each charge that the defect held. A relaxation stops, often at its first step in the second functional, once it is predicted to gain under 4 meV more in the first or 8 meV in the second (16 after its first step), and that gain is counted. One that runs out of steps may have up to 50 meV left. The size correction (after Kumagai and Oba) uses a static permittivity of 5.8. Of the structures in PBEsol, 36 began from random distortions, at charges of +2, +1, 0, −1 and −2. Where PBEsol left other forms near the best there, the lowest few were relaxed in r²SCAN too. Last, three in PBEsol began from the best structure of a nearby charge. That stage found no clearly lower state that is counted.", "At a charge of −1 and −2 the larger supercell changed the energy by far more than is usual, so the two cells may have relaxed to different structures, and the energies and levels there are less sure.", "Only the nearest neighbours are listed, so longer bonds may be left out.", "Every value leaves out spin–orbit coupling, which in r²SCAN hardly changes the host's gap.", "The host was relaxed with its symmetry kept. On a coarser k-mesh that both codes took, VASP's gap with the supercell's PAW files differs from our DFT code's in HSE06 by −0.018 eV (−0.3%), and in DD-RSH-CAM by −0.009 eV (−0.2%).", "DD-RSH-CAM's share of exact exchange comes from the electronic permittivity in r²SCAN, and wasn't made self-consistent. Fitted to the screening in the random-phase approximation on r²SCAN's bands, its inverse range is 1.68 Å⁻¹.", "The search can still miss a lower structure. In 91 settled defects of a random sample, twelve further random starting structures at each charge that they held lowered the least energy at some Fermi level by over 0.1 eV in 11, in r²SCAN's first supercell. The median of those falls was 0.4 eV (17% of the gap), and the largest 1.9 eV. Counting unstable charges too, 27 of 424 states fell by over 0.1 eV. This record's values include no such further random structures.", "To scale any error here, 0.1 eV is 1.9% of this crystal's gap in HSE06. The tests and other runs of ours that the methods' notes cite mostly used earlier builds of the programs."], "on r²SCAN": ["Aligned by the mean electrostatic potential, HSE06's valence-band top lies 0.60 eV below r²SCAN's, and its conduction-band bottom 0.38 eV above r²SCAN's, whose gap is 4.33 eV with the supercell's settings. Unless it is said below, a deep level stays put while those edges move, so its depth changes by that edge's shift.", "With r²SCAN, VASP also relaxed the states that are stable or nearly so in a larger supercell, of 280 atoms whose images lie 12.8 Å apart, and corrected them likewise. That changed their energies by −0.01 eV at +2, −0.13 eV at +1, −0.36 eV at 0, −0.52 eV at −1 and −0.76 eV at −2. The results include those changes, while the structures and the relaxation that follows a capture are the first cell's. Any other charge takes the change of the nearest one that was repeated. Counting from the valence-band top, the first cell alone gave (+2/+1) at 0.38 eV; (+1/0) at 1.12 eV; (0/−1) at 4.26 eV. A still larger cell might move (+2/+1), (+1/0), (0/−1) and the formation energy by up to as much again, either way.", "At a charge of +2, it has 7 C at 1.80 to 2.18 Å, where C had 4 C at 1.54 Å, and lies 0.5 Å off the site. At a charge of +1, with one unpaired electron and 77% of the atoms' spin on one Mo, it has 4 C at 1.82 to 1.87 Å, where C had 4 C at 1.54 Å. At a charge of 0, with two unpaired electrons and 80% of the atoms' spin on one Mo, it has 4 C at 1.85 Å, where C had 4 C at 1.54 Å. At a charge of −1, with one unpaired electron and 79% of the atoms' spin on one Mo, it has 4 C at 1.84 Å, where C had 4 C at 1.54 Å.", "At a charge of −1 the defect can capture a hole from the valence-band top, which frees 4.11 eV. The atoms then move, by 0.5 amu^½ Å in mass-weighted distance, and give 0.05 eV to phonons, so the emission peaks at 4.05 eV. They relax too little within the cell for the phonons' energy to be told from noise, but by a classical estimate the band is 0.12 eV wide at half its height at 300 K. As it came, that energy is 117 meV, for a Huang–Rhys factor of 0.5, which is only for information. The two states' parabolas cross 76.2 eV up, which is the classical barrier to capture without light. Any error in HSE06's gap passes into these energies. This isn't the light of a transition within Mo's own d or f shells, which wasn't calculated. With so little relaxation the barrier can't be told from noise either. In our tests of an earlier version of this method in GaN, emission peaks were 0.15 to 0.9 eV too low, or 4 to 26% of its gap.", "Where Mo has a partly filled d or f shell, its levels are less sure, since r²SCAN misplaces such a shell. That near the valence-band top, and at so high a charge, (+2/+1) may not lie in the gap at all, given the error of the correction for the cell's size.", "The supercell's shape and volume were held, and the strain around this Mo reaches its images, so the formation energies may be too high or too low.", "The size correction reaches 1.9 eV in the first supercell, so the energy at a charge of +2 is less sure. The level (+2/+1) lies inside r²SCAN's own valence band, and would leave the gap if it moved with that edge to HSE06's. HSE06 often makes so wide a gap too narrow, by a few tenths of an eV or, in the widest, by over 2 eV, so levels may lie further from one edge or both than is given, and one just inside the true gap may be missed. The edges' error also passes into the formation energies of charged states, and of those with a shallow or localised carrier.", "The chemical potentials rest on energies at 0 K in r²SCAN, by our DFT code, of the elements, the host and any competing phases, each relaxed within its symmetry and searched for lower magnetic states in small cells. Those phases were picked from lists of known and predicted crystals by earlier calculations and learned potentials' estimates, so one may have been missed. Unmeasured cells that seem to be only the host with a little of the guest weren't counted.", "Carbon's chemical potential is diamond's own, counted from graphite."], "on HSE06": ["Our DFT code then relaxed the perfect cell and five of the defect's structures in HSE06, on the same lattice. The perfect cell's atoms hardly moved. The valence-band top is the perfect cell's highest level, moved by HSE06's step from its k-point to the true top, and the gap of 5.3 eV is HSE06's by our DFT code.", "At each structure's end our DFT code searched for a lower electronic state, with the net spin free. The atoms were held in that search, so it can miss a state that is lower only once they have moved. For the states that count it found none more than 0.03 eV lower.", "With r²SCAN, VASP also relaxed the states that are stable or nearly so in a larger supercell, of 280 atoms whose images lie 12.8 Å apart, and corrected them likewise. That changed their energies by −0.01 eV at +2, −0.13 eV at +1, −0.36 eV at 0, −0.52 eV at −1 and −0.76 eV at −2. HSE06 wasn't run in that cell, and its energies at those charges are given the same changes. A still larger cell might move a level by up to as much again, either way. Any other charge takes the change of the nearest one that was repeated.", "As the Fermi level rises through the gap, the defect's charge goes from +2 to +1, then 0, then −1. (+2/+1) lies 0.12 eV above the valence-band top and 5.18 eV below the conduction-band bottom. (+1/0) lies 0.76 eV above the valence-band top and 4.54 eV below the conduction-band bottom. (0/−1) lies 4.01 eV above the valence-band top and 1.29 eV below the conduction-band bottom.", "Counting from the valence-band top, the study from r²SCAN's energies, in the same gap, has (+2/+1) at 0.26 eV; (+1/0) at 0.88 eV; (0/−1) at 4.11 eV.", "At a charge of +2, it has 7 C at 1.80 to 2.17 Å, where C had 4 C at 1.54 Å, and lies 0.5 Å off the site. At a charge of +1, with one unpaired electron and 72% of the atoms' spin on one Mo, it has 4 C at 1.83 to 1.87 Å, where C had 4 C at 1.54 Å. At a charge of 0, with two unpaired electrons and 70% of the atoms' spin on one Mo, it has 4 C at 1.85 Å, where C had 4 C at 1.54 Å. At a charge of −1, with one unpaired electron and 69% of the atoms' spin on one Mo, it has 4 C at 1.85 Å, where C had 4 C at 1.54 Å.", "The defect's own relaxation in HSE06 gained 0.01 eV at +2, 0.01 eV at +1, 0.01 eV at 0, 0.00 eV at −1 and 0.02 eV at −2.", "At a charge of −1 the defect can capture a hole from the valence-band top, which frees 4.01 eV. The atoms then move, by 0.4 amu^½ Å in mass-weighted distance, and give 0.04 eV to phonons, so the emission peaks at 3.97 eV. They relax too little within the cell for the phonons' energy to be told from noise, but by a classical estimate the band is 0.11 eV wide at half its height at 300 K. As it came, that energy is 107 meV, for a Huang–Rhys factor of 0.4, which is only for information. The two states' parabolas cross 97.3 eV up, which is the classical barrier to capture without light. Any error in HSE06's gap passes into these energies. This isn't the light of a transition within Mo's own d or f shells, which wasn't calculated. With so little relaxation the barrier can't be told from noise either. This hybrid's light, as it's calculated here, wasn't checked against measurement.", "Where Mo has a partly filled d or f shell, its levels are less sure, since its starting structures and spins come from semilocal functionals, and a hybrid too can misplace such a shell. That near the valence-band top, and at so high a charge, (+2/+1) may not lie in the gap at all, given the error of the correction for the cell's size.", "HSE06 often makes so wide a gap too narrow, by a few tenths of an eV or, in the widest, by over 2 eV, so levels may lie further from one edge or both than is given, and one just inside the true gap may be missed."], "on DD-RSH-CAM": ["Our DFT code then relaxed the perfect cell and five of the defect's structures in DD-RSH-CAM, on the same lattice. The perfect cell's atoms hardly moved. The valence-band top is the perfect cell's highest level, moved by DD-RSH-CAM's step from its k-point to the true top, and the gap of 5.6 eV is DD-RSH-CAM's by our DFT code. DD-RSH-CAM's share of exact exchange falls from 100% at short range to 17% at long range, which is the inverse of the crystal's electronic permittivity, and is half way between at 0.3 Å.", "At each structure's end our DFT code searched for a lower electronic state, with the net spin free. The atoms were held in that search, so it can miss a state that is lower only once they have moved. For the states that count it found none more than 0.03 eV lower.", "With r²SCAN, VASP also relaxed the states that are stable or nearly so in a larger supercell, of 280 atoms whose images lie 12.8 Å apart, and corrected them likewise. That changed their energies by −0.01 eV at +2, −0.13 eV at +1, −0.36 eV at 0, −0.52 eV at −1 and −0.76 eV at −2. DD-RSH-CAM wasn't run in that cell, and its energies at those charges are given the same changes. A still larger cell might move a level by up to as much again, either way. Any other charge takes the change of the nearest one that was repeated.", "As the Fermi level rises through the gap, the defect's charge goes from +2 to +1, then 0, then −1. (+2/+1) lies 0.27 eV above the valence-band top and 5.28 eV below the conduction-band bottom. (+1/0) lies 0.86 eV above the valence-band top and 4.70 eV below the conduction-band bottom. (0/−1) lies 4.19 eV above the valence-band top and 1.37 eV below the conduction-band bottom.", "Counting from the valence-band top, the study from r²SCAN's energies, in HSE06's gap of 5.3 eV, has (+2/+1) at 0.26 eV; (+1/0) at 0.88 eV; (0/−1) at 4.11 eV. That puts (+2/+1) 5.04 eV, (+1/0) 4.42 eV and (0/−1) 1.19 eV below HSE06's conduction-band bottom.", "At a charge of +2, it has 7 C at 1.80 to 2.17 Å, where C had 4 C at 1.54 Å, and lies 0.5 Å off the site. At a charge of +1, with one unpaired electron and 73% of the atoms' spin on one Mo, it has 4 C at 1.83 to 1.87 Å, where C had 4 C at 1.54 Å. At a charge of 0, with two unpaired electrons and 71% of the atoms' spin on one Mo, it has 4 C at 1.85 Å, where C had 4 C at 1.54 Å. At a charge of −1, with one unpaired electron and 70% of the atoms' spin on one Mo, it has 4 C at 1.85 Å, where C had 4 C at 1.54 Å.", "The defect's own relaxation in DD-RSH-CAM gained 0.01 eV at +2, 0.00 eV at +1, 0.01 eV at 0, 0.00 eV at −1 and 0.01 eV at −2.", "At a charge of −1 the defect can capture a hole from the valence-band top, which frees 4.19 eV. The atoms then move, by 0.4 amu^½ Å in mass-weighted distance, and give 0.04 eV to phonons, so the emission peaks at 4.15 eV. They relax too little within the cell for the phonons' energy to be told from noise, but by a classical estimate the band is 0.11 eV wide at half its height at 300 K. As it came, that energy is 110 meV, for a Huang–Rhys factor of 0.4, which is only for information. The two states' parabolas cross 103.7 eV up, which is the classical barrier to capture without light. Any error in DD-RSH-CAM's gap passes into these energies. This isn't the light of a transition within Mo's own d or f shells, which wasn't calculated. With so little relaxation the barrier can't be told from noise either. This hybrid's light, as it's calculated here, wasn't checked against measurement.", "Where Mo has a partly filled d or f shell, its levels are less sure, since its starting structures and spins come from semilocal functionals, and a hybrid too can misplace such a shell. That near the valence-band top, and at so high a charge, (+2/+1) may not lie in the gap at all, given the error of the correction for the cell's size."]}, "run_times": ["HSE06 single point, with a search for lower states, in our DFT code (128 atoms): 159 s on 8 vCPUs (AMD EPYC).", "HSE06 relaxation, with a search for lower states, in our DFT code (128 atoms): 114 s on 8 vCPUs (AMD EPYC).", "HSE06 band edges of the host in our DFT code (2 atoms): 4 s on 16 vCPUs (AMD EPYC).", "HSE06 relaxation, with a search for lower states, in our DFT code, 5 runs (128 atoms): 13 to 34 s each on one H200.", "DD-RSH-CAM single point, with a search for lower states, in our DFT code (128 atoms): 202 s on 8 vCPUs (AMD EPYC).", "DD-RSH-CAM relaxation, with a search for lower states, in our DFT code (128 atoms): 118 s on 8 vCPUs (AMD EPYC).", "DD-RSH-CAM band edges of the host in our DFT code (2 atoms): 6 s on 16 vCPUs (AMD EPYC).", "DD-RSH-CAM relaxation, with a search for lower states, in our DFT code, 5 runs (128 atoms): 20 to 44 s each on one H200.", "HSE06 single point, with a search for lower states, in our DFT code (128 atoms): 13 s on one H200.", "DD-RSH-CAM single point, with a search for lower states, in our DFT code (128 atoms): 20 s on one H200.", "HSE06 single point of a reference in our DFT code, 2 runs (1 to 4 atoms): 16 to 22 s each on 8 vCPUs (AMD EPYC).", "r²SCAN single point, with a search for lower states, in our DFT code, 5 runs (128 atoms): 35 to 91 s each on 8 vCPUs (AMD EPYC, Intel Xeon).", "r²SCAN single point of a reference in our DFT code, 2 runs (1 to 4 atoms): 4 to 5 s each on 8 vCPUs (AMD EPYC).", "G₀W₀ of the host in our DFT code (2 atoms): 6 s on 16 vCPUs (AMD EPYC).", "G₀W₀ of a doped supercell in our DFT code (128 atoms): 39 s on 16 vCPUs (AMD EPYC)."]}